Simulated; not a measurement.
{"formula": "Pu2HfH6", "space_group": "Immm", "property": "relaxed structure and formation energy", "method": {"name": "r²SCAN", "program": "dft", "known_error": "On compounds of Pa to Cm in our tests, with or without rVV10, it missed over 50 measured formation enthalpies by 0.07 to 0.08 eV per atom and 147 volumes by 2.2% on average."}, "notes": ["A learned potential took the relaxation's first steps, and DFT finished it. No distortion of lower symmetry was looked for, except any that an order of spins or orbitals brings, so the crystal may be unstable against one.", "The values with spin–orbit coupling rest on a further run, with no atom moved and the spins started along c. All the others leave it out. With Pa to Cm we haven't tested the coupling's effect on the formation energy against measurement, and it can differ much between functionals and between programs.", "The hull is built from a list of measured and predicted phases of these elements, in the same method. Most of those were relaxed by a learned potential and then loosely by DFT, which in a few left the potential's cell as it was.", "In our tests the cohesive energies of 22 transition metals missed by 0.4 eV per atom on average, and a compound carries its elements' errors in proportion.", "In our tests the cohesive energies of Th to Cm missed by up to 1 eV per atom.", "The density takes Pu's mass number as 244.", "The states at the Fermi level are averaged over about 0.1 eV.", "The formation energy leaves out zero-point energy, which matters with so much hydrogen.", "A label such as H1 counts that element's sites, in the structure's order.", "Our list of phases has no other structure of this formula, so none was compared.", "A partly filled 5f shell has several states in r²SCAN, and a calculation can end in one that is up to 0.1 eV per atom above the lowest, with another gap and another ranking of the magnetic orders. In our tests, r²SCAN's volumes for metals with moments on plutonium ran from 6% too small to 10% too large.", "The moments on plutonium are the spins alone, without the orbital moment, which opposes the spin and is usually as large or larger. The real moments on plutonium, and their order, may be quite different, and in many such metals they vanish. With five 5f electrons plutonium's real moment is about 1 μB at most, and with six it is zero, so a larger spin here doesn't mean a larger real moment.", "Plutonium has no stable isotope, so this crystal is radioactive.", "DFT can miss strong correlation in the 5f bands of plutonium, so the real states at the Fermi level may be quite different.", "r²SCAN can give a metal moments that are too large, or that the real one lacks, and can choose the wrong order."], "caution": "Some of these results are doubtful; see the notes after them.", "structure": {"cell": {"a": 3.51, "b": 5.287, "c": 10.769}, "sites": [["Pu", "4i", 0, 0, 0.3394], ["Hf", "2a", 0, 0, 0], ["H", "4h", 0, 0.2887, 0.5], ["H", "8l", 0, 0.2221, 0.1555]], "relaxed_in": "r²SCAN", "before_relaxation": {"source": "a calculated one from the Alexandria database", "space_group": "Immm", "cell": {"a": 3.418, "b": 5.379, "c": 10.579}, "sites": [["Pu", "4i", 0, 0, 0.3436], ["Hf", "2a", 0, 0, 0], ["H", "4h", 0, 0.2912, 0.5], ["H", "8l", 0, 0.2181, 0.158]]}}, "values": {"formation_energy_eV_per_atom": -0.568, "energy_above_hull_meV_per_atom": 35, "cohesive_energy_eV_per_atom": 3.55, "band_gap_eV": 0.0, "states_at_fermi_level_per_eV_per_atom": 0.44, "unenhanced_sommerfeld_coefficient_mJ_per_K2_per_mol_of_atoms": 1.04, "density_g_per_cm3": 11.18, "volume_Å3_per_atom": 11.1, "magnetic_order": "antiferromagnetic", "kind_of_order_is_decided_in_this_method": true, "net_moment_μB_per_formula_unit": 0.0, "formation_energy_with_spin_orbit_eV_per_atom": -0.562, "band_gap_with_spin_orbit_eV": 0.0, "states_at_fermi_level_with_spin_orbit_per_eV_per_atom": 0.33, "dimensions_of_bonding": 3, "is_polar": false, "nearest_neighbours_Å": {"Hf–H": 2.05, "Pu–H": 2.29}, "neighbours": {"Pu": "8 H (4 at 2.29, 2 at 2.30 and 2 at 2.31 Å), 3 Pu (1 at 3.46 and 2 at 3.51 Å) and 5 Hf (4 at 3.61 and 1 at 3.66 Å) [PuH₈ cube]", "Hf": "8 H (4 at 2.05 and 4 at 2.08 Å), 2 Hf at 3.51 Å and 10 Pu (8 at 3.61 and 2 at 3.66 Å) [HfH₈ cube]", "H1": "2 Hf at 2.08 Å (115° apart) and 2 Pu at 2.31 Å", "H2": "1 Hf at 2.05 Å and 3 Pu (2 at 2.29 and 1 at 2.30 Å)"}, "lowest_mixture_of_other_formulas": [{"formula": "PuH2", "space_group": "Fm-3m", "share_of_atoms": 0.667, "formation_energy_eV_per_atom": -0.638, "structure_is_from": "the Materials Project"}, {"formula": "HfH2", "space_group": "I4/mmm", "share_of_atoms": 0.333, "formation_energy_eV_per_atom": -0.534, "structure_is_from": "the Materials Project"}], "energy_above_that_mixture_meV_per_atom": 35}, "notes_on_the_results": {"notes": ["Through its 8 H, Pu shares edges with 7 Pu and 5 Hf. Through its 8 H, Hf shares edges with 10 Pu and 2 Hf.", "The formation energy is relative to distorted δ-Pu (not its usual form, antiferromagnetic in r²SCAN, unlike the real metal), hcp Hf and H₂ molecules.", "In its magnetic order, a distortion strains the crystal by up to 0.5% and shifts atoms by up to 0.02 Å, which is averaged out in the structure that is given."]}, "run_times": {"relaxation_and_ground_state": ["The learned potential PET-OMat, first guess at the structure, which DFT may not use (9 atoms): 8 s on 4 vCPUs (AMD EPYC).", "r²SCAN single point, 6 runs (9 atoms, spin-polarised): from 26 s (120 k-points) to 59 s (432 k-points, light settings) on 4 vCPUs, summing to 4.5 min.", "r²SCAN single point, 12 runs (spin-polarised): from 16 s (18 atoms, 200 k-points, light settings) to 1.9 min (18 atoms, 525 k-points) on 16 vCPUs (Intel Xeon), summing to 9.1 min.", "r²SCAN relaxation, 4 runs (spin-polarised): from 77 s (9 atoms, 432 k-points, 9 steps) to 5.4 min (18 atoms, 6×6×6 k-mesh, 6 steps) on 16 vCPUs (Intel Xeon), summing to 14 min.", "r²SCAN single point with band energies (18 atoms, 525 k-points, bands at 333 k-points, spin-polarised): 2.4 min on 16 vCPUs (Intel Xeon).", "r²SCAN single point with density of states (18 atoms, 108 k-points, 864-point k-mesh for the density of states, spin-polarised): 97 s on 16 vCPUs (Intel Xeon).", "r²SCAN+SOC single point with density of states (18 atoms, 108 k-points, 864-point k-mesh for the density of states): 5.5 min on 16 vCPUs (Intel Xeon).", "Together these used 8.9 vCPU-hours."]}}